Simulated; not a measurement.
{"formula": "Bi2OS2", "space_group": "Ibam", "property": "refractive index and optical absorption", "method": {"name": "r²SCAN+rVV10 by independent particles, moved to HSE06's gap, without excitons, local fields, phonons or spin–orbit coupling", "program": "dft", "known_error": "In our tests on 54 crystals with direct gaps over 1.2 eV, it missed the refractive index measured below the gap by 3% on average, while Abbe numbers were about a quarter too high, and absorption near the edge was often only half the measured."}, "notes": ["Local fields would lower the index and the absorption most for light polarised perpendicular to its layers. In our tests on four layered semiconductors, that index less the one within the layers was 0.2 to 0.6 too high, so a large birefringence may be half the real one, and a small one many times too small or of the wrong sign. If p, d or f levels of Bi form a band edge, spin–orbit coupling mixes them, which can brighten a weak or forbidden transition, though not one that parity forbids.", "The onsets share the error of HSE06's gap. In our tests on 56 compounds of Tl, Pb or Bi, HSE06 without spin–orbit coupling missed the measured gap by 0.5 eV on average, and was usually too wide.", "Coordinates of k are in the reciprocal axes of the conventional cell.", "The remaining notes are on the crystal's structure and ground state.", "Without spin–orbit coupling, the gap in r²SCAN+rVV10 of a compound of Pb, Bi or Po can be far wider than the real one, as it is in PbTe and Bi₂Te₃.", "With spin–orbit coupling a gap in r²SCAN+rVV10 is usually too narrow, so it needn't be nearer the real one than the gap without."], "caution": "Some of these results are doubtful; see the notes after them.", "values": {"refractive_index_at_long_wavelengths": 3.32, "electronic_permittivity": 11.1, "refractive_index_at_589_nm": 3.99, "refractive_index_at_589_nm_by_polarisation": {"along a": 3.37, "along b": 4.57, "along c": 3.94}, "birefringence_at_long_wavelengths": 0.67, "birefringence_at_589_nm": 1.203, "abbe_number": null, "onset_of_direct_absorption_at_1_per_μm_eV": 2.32, "onset_above_band_gap_eV": 0.4, "onset_of_direct_absorption_at_10_per_μm_eV": 2.51, "direct_absorption_at_589_nm_per_μm": 0, "efficiency_of_an_ideal_solar_cell_0.5_μm_thick_by_direct_absorption_percent": 13.0}, "structure": {"cell": {"a": 6.828, "b": 11.128, "c": 5.698}, "sites": [["Bi", "8j", 0.2225, 0.0954, 0], ["O", "4a", 0, 0, 0.25], ["S", "8j", 0.1516, 0.3691, 0]], "relaxed_in": "r²SCAN+rVV10", "starting_structure": "a calculated one from the Alexandria database"}, "ground_state": {"method": "r²SCAN+rVV10", "program": "dft", "energy_above_hull_meV_per_atom": 78, "magnetic_order": "none"}, "notes_on_the_results": {"notes": ["Every transition is moved up by 0.48 eV, which makes the least direct gap 2.26 eV, as in HSE06. The band gap in HSE06 is 1.92 eV, and without phonons nothing is absorbed between the two.", "The transition across r²SCAN+rVV10's least direct gap, at a point near k = (0.45, 0, 0), is weak: its Kane energy 2|p|²/m is 0.30 eV, as a mean over polarisations (0.89 along a, 0.00 along b and 0.00 along c). The first transition at that point whose mean Kane energy is 1 eV or more lies 0.75 eV higher.", "The polarisations' onsets lie close together: their spread, from where one reaches 1 per μm to where all do, is 0.01 eV.", "Up to 9 eV, the mean ε₂, smoothed, has a peak of 19 at 3.8 eV.", "The mean index rises by 1.0594 from 656 to 486 nm, for an Abbe number of 2.8, which doesn't count, since the crystal absorbs at or near those wavelengths.", "Sunlight (AM1.5G) offers 16.4 mA/cm² above the band gap of 1.92 eV, of which a film 500 nm thick on a mirror, with no reflection at its front, absorbs 8.8 by direct transitions. With only the radiative loss of a perfect absorber with that gap, a film's efficiency would be 13.0%. With so indirect a gap a real film also absorbs with a phonon's help, as silicon does, and could be far more efficient.", "Spin–orbit coupling, which is left out, narrows the least direct gap by 0.63 eV, and may move the onsets by as much. The absorption at 589 nm could then be much stronger. A solar cell's efficiency could be far from this one.", "The remaining notes are on the crystal's structure and ground state.", "The crystal lies 78 meV per atom above another structure of this formula, one from the Materials Project in space group P4/nmm."]}, "run_times": {"this_property": ["HSE06 single point with band energies (10 atoms, 48 k-points, bands at 7 k-points): 21 s on 16 vCPUs (AMD EPYC).", "r²SCAN+rVV10 single point with independent-particle optics, 2 runs (10 atoms, 75 k-points): 17 s (1 k-point for the optics, 17 empty bands) and 1.9 min (42 empty bands) on 4 vCPUs (AMD EPYC).", "Together these used 14 vCPU-minutes."]}}